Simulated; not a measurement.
{"formula": "CuS2", "space_group": "R-3m", "property": "electric field gradients and quadrupole couplings", "method": {"name": "r²SCAN", "program": "dft", "known_error": "In our tests on 74 crystals, 83 quadrupole couplings of various elements lay typically 10% from the measured ones, and within 25% four times in five, though small ones can be far off."}, "notes": ["The gradients are for atoms at rest. Vzz is the tensor's principal value of largest size. A coupling is the size of eQVzz/h, for the isotope's tabulated quadrupole moment Q (Stone, IAEA, INDC(NDS)-0833, 2021)."], "caution": "Some of these results are doubtful; see the notes after them.", "structure": {"cell": {"a": 3.659, "c": 13.333}, "sites": [["Cu", "3a", 0, 0, 0], ["S", "6c", 0, 0, 0.424]], "relaxed_in": "r²SCAN", "starting_structure": "a calculated one from the Alexandria database"}, "values": {"sites": {"Cu": {"Vzz_1e21_V_per_m2": -0.75, "asymmetry": 0.0, "Vzz_axis": "along c", "isotope": "63Cu", "quadrupole_coupling_size_MHz": 3.97, "highest_NQR_line_MHz": 1.99}, "S": {"Vzz_1e21_V_per_m2": 17.9, "asymmetry": 0.0, "isotope": "33S", "quadrupole_coupling_size_MHz": 30.1, "highest_NQR_line_MHz": 15.0}}}, "ground_state": {"method": "r²SCAN", "program": "dft", "energy_above_hull_meV_per_atom": 42, "magnetic_order": "none"}, "notes_on_the_results": {"notes": ["At Cu, a coarser mesh of k-points changes the gradient by 7%.", "By Löwdin's projections, Cu's d orbitals hold 9.65 electrons, and dxy + dx²−y² − (dxz + dyz)/2 − dz² is −0.03, with z along the axis of Vzz. These counts move charge from anions to cations, so they compare only between sites with like neighbours, and to about 0.03 electron. A positive imbalance makes Vzz more positive, but uneven p orbitals, which aren't counted, often outweigh it.", "At S, a coarser mesh of k-points may change the gradient by up to a quarter, or by 0.04 × 10²¹ V/m² where it is small.", "The remaining notes are on the crystal's structure and ground state.", "Another structure of this formula, one from the Materials Project in space group Pnnm, lies 34 meV per atom below the crystal."]}, "run_times": {"this_property": ["r²SCAN single point with electric field gradients (3 atoms, 20,480 k-points): 14 s on 16 vCPUs (Intel Xeon).", "r²SCAN single point with electric field gradients (3 atoms, 8,575 k-points): 31 s on 4 vCPUs (Intel Xeon).", "r²SCAN single point (3 atoms, 5,324 k-points): 23 s on 4 vCPUs (Intel Xeon).", "Together these used 7.3 vCPU-minutes."]}}